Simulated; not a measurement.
{"material": "amorphous Si₆₅N₃₅ at 2.270 g/cm³", "nominal_atomic_percent": {"N": 35.0, "Si": 65.0}, "how_its_cells_were_made": "Learned potentials (NEPs) cooled 6 melts of about 99 atoms (starting temperature 3100 to 3400 K) at 5.5 to 23 K/ps, at the stated density. Of several coolings of each, the amorphous one of lowest energy was annealed by the learned potential PET-MAD. The amorphous ones were 6 from NEP89. VASP, in r²SCAN+rVV10 without spin, then relaxed each glass's atoms at 0 K. Springs hindered gas molecules from forming while it was hot. The density is an input. So fast a quench leaves far more dangling bonds than a real film has, and the composition may really crystallise or unmix.", "cell": "Number 4 of 6. One cell's values scatter about the glass's.", "atoms_in_the_cell": {"N": 34, "Si": 64}, "structure": {"method": "A learned potential's quench, last relaxed in r²SCAN+rVV10 by our DFT code.", "cubic_cell_side_angstrom": 11.848, "positions_angstrom": {"N": [[3.66, 2.82, 9.1], [9.62, 5.6, 8.49], [2.25, 1.2, 11.01], [7.75, 2.43, 4.31], [4.4, 11.05, 11.59], [8.34, 4.94, 10.92], [5.17, 4.62, 10.62], [0.86, 2.84, 9.15], [6.14, 10.13, 7.26], [6.7, 5.3, 8.48], [0.71, 5.64, 8.33], [2.16, 7.77, 9.24], [10.03, 3.07, 0.55], [3.71, 5.44, 8.33], [9.8, 1.7, 5.48], [4.91, 2.02, 11.61], [6.29, 2.5, 8.97], [9.89, 3.07, 9.46], [11.25, 7.8, 9.69], [0.47, 11.72, 3.58], [0.87, 10.81, 6.47], [7.14, 0.89, 6.68], [11.29, 0.84, 7.93], [11.8, 0.96, 1.17], [11.1, 3.49, 7.07], [5.16, 3.61, 6.74], [11.08, 5.26, 10.84], [3.38, 2.23, 4.99], [2.14, 3.79, 6.81], [11.21, 1.05, 10.68], [0.81, 1.59, 5.65], [2.32, 0.54, 8.31], [0.77, 10.29, 9.3], [8.2, 3.42, 7.08]], "Si": [[11.28, 8.33, 11.43], [10.23, 3.65, 2.25], [5.63, 11.54, 4.05], [0.74, 3.98, 7.86], [8.18, 2.08, 5.98], [5.87, 9.79, 2.42], [10.34, 1.38, 0.29], [6.87, 11.07, 6.01], [2.81, 7.99, 6.22], [7.7, 10.05, 10.6], [3.91, 11.72, 7.91], [7.67, 5.9, 0.41], [3.72, 0.76, 0.01], [6.09, 10.76, 0.32], [0.86, 1.29, 2.56], [9.82, 4.04, 10.94], [10.78, 8.84, 4.83], [2.4, 8.6, 3.96], [9.6, 5.91, 2.03], [1.28, 11.82, 5.13], [5.05, 2.96, 10.15], [9.94, 9.7, 1.17], [3.85, 8.51, 2.08], [3.64, 3.86, 7.69], [4.92, 2.79, 5.26], [1.51, 5.44, 1.74], [0.98, 10.17, 11.11], [4.95, 2.8, 1.42], [8.59, 11.58, 0.46], [6.18, 0.96, 8.17], [3.45, 0.5, 4.36], [3.17, 1.26, 2.17], [8.78, 10.11, 5.02], [5.17, 5.78, 9.27], [6.65, 3.75, 7.79], [8.14, 9.29, 2.87], [9.01, 11.52, 3.13], [11.45, 6.12, 0.48], [0.88, 6.93, 3.44], [11.13, 10.5, 3.14], [0.71, 9.04, 6.44], [7.35, 7.74, 10.65], [0.74, 0.51, 11.55], [5.36, 5.02, 0.48], [3.19, 9.76, 0.12], [4.49, 9.44, 7.6], [6.26, 2.0, 3.51], [11.19, 1.95, 9.28], [9.65, 3.95, 7.94], [8.11, 5.87, 9.41], [5.26, 8.03, 9.58], [11.18, 1.83, 6.48], [6.2, 10.73, 8.96], [2.27, 1.89, 9.41], [11.15, 6.11, 9.32], [2.3, 6.48, 8.07], [0.65, 8.65, 8.79], [10.56, 6.61, 4.17], [0.71, 3.61, 3.18], [0.8, 11.54, 8.05], [9.33, 1.92, 3.77], [3.24, 7.86, 10.66], [1.82, 2.94, 5.31], [3.5, 6.48, 0.82]]}}, "density": {"method": "It's an input.", "g_per_cm3": 2.27}, "pressure": {"method": "The static pressure at that density, in r²SCAN+rVV10 by our DFT code.", "known_error": "It was within 1.5 GPa of VASP's in 19 films. It depends on the quench, and isn't a prediction of a deposited film's stress.", "gpa": -2.8}, "thermal_conductivity": {"method": "Calculated by the harmonic theory of Allen and Feldman, in r²SCAN+rVV10 without spin, by our plane-wave PAW DFT code. That relaxed the cell's atoms again at its volume, to 0.003 eV/Å, and found its force constants by perturbation theory, at 500 eV and the k-point (¼, ¼, ¼). They were interpolated to 4×4×4 wavevectors, with the long-ranged forces of the Born charges. A mode's diffusivity sums its couplings to the others by the heat flux, and we gave that sum's delta function a Gaussian's standard deviation of 1.4 meV, which is four spacings of the lower half of the modes. The modes have Bose–Einstein statistics, and the structure is frozen at every temperature. Anharmonicity, the long free paths of sound waves, any electrons' heat and a film's interfaces are left out.", "known_error": "It failed its check, and can read far too low. For 17 films of silicon nitride, silicon and carbon at room temperature, it gave a median 0.7 of the measured value, and 0.4 to 1.0 for eight in ten. It told them apart no better than one constant does. Hydrogenated silicon came out at a third of the measured value, and a bulk diamond-like carbon at under a tenth. Three carbon films read 0.8 to 1.5 at room temperature, and 0.4 to 0.9 at 100 K.", "cautions": ["Some of these results are doubtful; see the notes after them."], "at_300_k_w_per_m_k": 0.719, "along_x_y_and_z_at_300_k_w_per_m_k": [0.79, 0.683, 0.685], "by_temperature_w_per_m_k": {"100 K": 0.358, "150 K": 0.509, "200 K": 0.608, "250 K": 0.674, "300 K": 0.719, "400 K": 0.775, "500 K": 0.806, "600 K": 0.825}, "notes_on_the_results": {"cautions": ["In this cell, halving or doubling the Gaussian changes the value at 100 K by 10%."]}}, "dielectric_response": {"method": "Perturbation theory in r²SCAN+rVV10 by our DFT code, on a shifted 2×2×2 mesh, with the ions' part from the harmonic modes at Γ. One soft mode can dominate that part in a cell.", "known_error": "These weren't checked against measurements, and defect levels in a quenched cell's gap can inflate them. In 16 cells the electronic constant was a median 7% above that of a method in VASP, and the static one 11%.", "electronic_dielectric_constant": 9.82, "static_dielectric_constant": 13.4, "mean_born_charges_e": {"N": -3.02, "Si": 1.61}}, "notes_on_the_results": {"remarks": ["The cells that count have small voids, as 3% of their volume lies over 2.5 Å from any atom."]}, "run_times": ["r²SCAN+rVV10 relaxation, perturbation theory with a field and Allen–Feldman sums in our DFT code (98 atoms): 989 s on 16 vCPUs (AMD EPYC)."]}